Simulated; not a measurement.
{"formula": "Na2US3", "space_group": "C2/m", "property": "plasma frequency and Fermi velocity", "method": {"name": "r²SCAN", "program": "The DFT code and BoltzTraP2 26.3.1", "known_error": "In our tests on 28 metals, its plasma frequencies missed the measured ones by 13% in the median and were mostly too high, most of all in the magnets Fe and FeSn, at 1.7 and 2.6 times the measured."}, "notes": ["BoltzTraP2 interpolated the bands from 4578 irreducible k-points. The sums over the Fermi surface are at 300 K, without spin–orbit coupling. The plasma frequency is Drude's, unscreened. All electrons are taken to have one mean free path λ, which isn't calculated. Correlations that make electrons heavier are left out.", "In reality an actinide's 5f bands are much changed by spin–orbit coupling and by correlation, which are left out, so these figures are only a rough guide wherever those bands reach the Fermi level.", "These are the figures of the magnetic order that is given, and can change much with that order.", "The remaining notes are on the crystal's structure and ground state.", "A partly filled 5f shell has several states in r²SCAN, and a calculation can end in one that is up to 0.1 eV per atom above the lowest, with another gap and another ranking of the magnetic orders.", "The ground state's moments on uranium are the spins alone, without the orbital moments that spin–orbit coupling brings. The real moments on uranium, and their order, may be quite different, or they may vanish.", "r²SCAN puts the filled 5f levels of uranium too high and the empty ones too low, which can close a gap, and then makes its magnetic order unreliable.", "The ground state's two gaps alone don't show whether spin–orbit coupling has inverted the bands.", "r²SCAN can give a metal moments that are too large, or that the real one lacks, and can choose the wrong order."], "caution": "Some of these results are doubtful; see the notes after them.", "structure": {"cell": {"a": 6.991, "b": 12.101, "c": 6.979, "beta": 109.66}, "sites": [["Na", "2a", 0, 0, 0], ["Na", "2d", 0, 0.5, 0.5], ["Na", "4g", 0, 0.3401, 0], ["U", "4h", 0, 0.1673, 0.5], ["S", "4i", 0.2219, 0, 0.7308], ["S", "8j", 0.2449, 0.1779, 0.2708]], "relaxed_in": "r²SCAN", "starting_structure": "a calculated one from the Materials Project"}, "values": {"plasma_frequency_eV": 0.39, "rms_fermi_velocity_1e5_m_per_s": 1.1, "resistivity_times_mean_free_path_1e-16_ohm_m2": 381, "lowest_plasma_frequency_eV": 0.12, "highest_plasma_frequency_eV": 0.48, "resistivity_times_mean_free_path_along_best_axis_1e-16_ohm_m2": 252, "resistivity_times_mean_free_path_along_worst_axis_1e-16_ohm_m2": null, "spin_polarisation_of_current_percent": 100}, "ground_state": {"method": "r²SCAN", "program": "dft", "energy_above_hull_meV_per_atom": 0, "magnetic_order": "ferromagnetic", "kind_of_order_is_decided_in_this_method": false}, "notes_on_the_results": {"notes": ["The plasma frequency is 0.48 eV along b, 0.45 along a and 0.12 normal to the ab plane, with a root mean square of 0.39.", "The resistivity times λ is 252 × 10⁻¹⁶ Ω m² along b, 278 along a and 3100 normal to the ab plane, with a harmonic mean of 381. A product of over 999 isn't given as a value, since it is only rough, and the k-mesh's noise can make it far too low.", "The mean plasma frequency is 0.39 eV for the majority spin and 0.00 eV for the minority spin, which add in squares. In these sums the two spins have 0.11 and 0.00 states per eV and atom. With one relaxation time, the current's spin polarisation is 100%, in favour of the majority spin.", "A plasma frequency under 0.2 eV may be mostly the k-mesh's noise.", "In this method it has few carriers, whose number rests on a slight overlap of the bands, so these figures are only rough.", "The remaining notes are on the crystal's structure and ground state.", "The magnetic order is undecided, since the lowest states are too close to rank with confidence.", "The ground state's bands, in r²SCAN, touch or overlap only slightly, and that functional can close a real gap."]}, "run_times": {"this_property": ["r²SCAN single point with band energies, 15 runs (12 atoms, 288 k-points, spin-polarised): from 54 s (bands at 88 k-points) to 2.6 min (bands at 763 k-points) on 16 vCPUs (AMD EPYC), summing to 25 min.", "BoltzTraP2, band interpolation and Boltzmann transport, 4 runs (12 atoms, 4 bands): from 2 s (214 irreducible k-points) to 11 s (1,568 irreducible k-points) on 4 vCPUs (AMD EPYC), summing to 19 s.", "BoltzTraP2, band interpolation and Boltzmann transport (12 atoms, 4 bands, 4,578 irreducible k-points): 80 s on 32 vCPUs (AMD EPYC).", "Together these used 7.5 vCPU-hours."]}}